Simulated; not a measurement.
{"formula": "Ba5Au6", "space_group": "Cmmm", "property": "electric field gradients and quadrupole couplings", "method": {"name": "r²SCAN", "program": "dft", "known_error": "These runs use's own PAW data, which differ from the ground state's."}, "notes": ["The gradients are for atoms at rest. Vzz is the tensor's principal value of largest size. A coupling is the size of eQVzz/h, for the isotope's tabulated quadrupole moment Q (Stone, IAEA, INDC(NDS)-0833, 2021). A site's number counts its element's sites in the structure's order.", "Spin–orbit coupling is left out, which can move the gradients at and beside Au. In our tests it moved some heavy elements' by next to nothing, and Bi's in Bi₂Se₃ by over half."], "caution": "Some of these results are doubtful; see the notes after them.", "values": {"sites": {"Ba1": {"Vzz_1e21_V_per_m2": 3.79, "asymmetry": 0.45, "isotope": "137Ba", "quadrupole_coupling_size_MHz": 21.6, "highest_NQR_line_MHz": 11.2}, "Ba2": {"Vzz_1e21_V_per_m2": -2.62, "asymmetry": 0.69, "isotope": "137Ba", "quadrupole_coupling_size_MHz": 14.9, "highest_NQR_line_MHz": 8.03}, "Ba3": {"Vzz_1e21_V_per_m2": 2.11, "asymmetry": 0.67, "isotope": "137Ba", "quadrupole_coupling_size_MHz": 12.0, "highest_NQR_line_MHz": 6.45}, "Au1": {"Vzz_1e21_V_per_m2": 11.5, "asymmetry": 0.35, "Vzz_axis": "along c", "isotope": "197Au", "quadrupole_coupling_size_MHz": 153, "highest_NQR_line_MHz": 77.9}, "Au2": {"Vzz_1e21_V_per_m2": 18.8, "asymmetry": 0.29, "Vzz_axis": "along c", "isotope": "197Au", "quadrupole_coupling_size_MHz": 248, "highest_NQR_line_MHz": 126}, "Au3": {"Vzz_1e21_V_per_m2": 22.9, "asymmetry": 0.4, "Vzz_axis": "along c", "isotope": "197Au", "quadrupole_coupling_size_MHz": 302, "highest_NQR_line_MHz": 155}}}, "structure": {"cell": {"a": 4.791, "b": 33.473, "c": 4.462}, "sites": [["Ba", "2a", 0, 0, 0], ["Ba", "4i", 0, 0.3858, 0], ["Ba", "4j", 0, 0.1992, 0.5], ["Au", "4i", 0, 0.2788, 0], ["Au", "4j", 0, 0.0934, 0.5], ["Au", "4j", 0, 0.4584, 0.5]], "relaxed_in": "r²SCAN", "starting_structure": "a calculated one from the Alexandria database"}, "ground_state": {"method": "r²SCAN", "program": "dft", "energy_above_hull_meV_per_atom": 3, "magnetic_order": "none"}, "notes_on_the_results": {"notes": ["By Löwdin's projections in the DFT code, Au1's d orbitals hold 9.72 electrons, and dxy + dx²−y² − (dxz + dyz)/2 − dz² is 0.00, with z along the axis of Vzz; Au2's d orbitals hold 9.73 electrons, and dxy + dx²−y² − (dxz + dyz)/2 − dz² is 0.00, with z along the axis of Vzz; Au3's d orbitals hold 9.74 electrons, and dxy + dx²−y² − (dxz + dyz)/2 − dz² is 0.00, with z along the axis of Vzz. These counts move charge from anions to cations, so they compare only between sites with like neighbours, and to about 0.03 electron. A positive imbalance makes Vzz more positive, but uneven p orbitals, which aren't counted, often outweigh it.", "The gradient at Au1, Au2 and Au3 is less sure than the known error says. Those of linear gold(I) were 11 to 38% too small, and those of square-planar gold(III) up to 1.9 mm/s off, most of all where the measured one is near zero.", "At Ba1, Ba2 and Ba3, a coarser mesh of k-points may change the gradient by up to a quarter, or by 0.04 × 10²¹ V/m² where it is small."]}, "run_times": {"this_property": ["r²SCAN single point with electric field gradients (11 atoms, 504 k-points): 3.0 min on 4 vCPUs (Intel Xeon).", "r²SCAN single point with electric field gradients on a coarser k-mesh as a check (11 atoms, 256 k-points): 57 s on 4 vCPUs (Intel Xeon).", "r²SCAN single point (11 atoms, 256 k-points): 74 s on 4 vCPUs (AMD EPYC).", "Together these used 21 vCPU-minutes."]}}